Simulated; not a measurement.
{"formula": "Fr2CuF6", "space_group": "I4/mmm", "property": "refractive index and optical absorption", "method": {"name": "r²SCAN by independent particles, moved to HSE06's gap, without excitons, local fields, phonons or spin–orbit coupling", "program": "dft", "known_error": "We have no test on magnets, and in our tests on 54 other crystals with direct gaps over 1.2 eV, it missed the refractive index measured below the gap by 3% on average."}, "notes": ["HSE06 can hold up moments and open a false gap in a compound of more than divalent copper that is really a metal.", "The onsets share the error of HSE06's gap. In our tests on 44 magnetic insulators of 3d metals, HSE06 missed the measured gap, mostly an edge of absorption, by 0.7 eV on average, and was usually too wide.", "Coordinates of k are in the reciprocal axes of the conventional cell.", "The remaining notes are on the crystal's structure and ground state.", "Nearly all the compounds of Fr from which the hull is built are copies of like elements' compounds, so a missing competing phase is likelier than usual.", "r²SCAN can choose the wrong magnetic order, or give one to a crystal that really has none."], "caution": "Some of these results are doubtful; see the notes after them.", "structure": {"cell": {"a": 6.566, "c": 8.827}, "sites": [["Fr", "4d", 0, 0.5, 0.25], ["Cu", "2a", 0, 0, 0], ["F", "4e", 0, 0, 0.1989], ["F", "8h", 0.2004, 0.2004, 0]], "relaxed_in": "r²SCAN", "starting_structure": "a guess, made by putting other elements into another crystal's structure, with its cell estimated from like compounds, by learned potentials and a fit to DFT's volumes"}, "values": {"refractive_index_at_long_wavelengths": 1.65, "electronic_permittivity": 2.73, "refractive_index_at_589_nm": 1.8, "refractive_index_at_589_nm_by_polarisation": {"across c": 1.77, "along c": 1.84}, "birefringence_at_long_wavelengths": 0.016, "birefringence_at_589_nm": 0.062, "abbe_number": null, "onset_of_direct_absorption_at_1_per_μm_eV": 2.1, "onset_above_band_gap_eV": 0.08, "onset_of_direct_absorption_at_10_per_μm_eV": 3.65, "direct_absorption_at_589_nm_per_μm": 1.1, "efficiency_of_an_ideal_solar_cell_0.5_μm_thick_by_direct_absorption_percent": 7.2}, "ground_state": {"method": "r²SCAN", "program": "dft", "energy_above_hull_meV_per_atom": 0, "magnetic_order": "ferromagnetic", "kind_of_order_is_decided_in_this_method": false}, "notes_on_the_results": {"notes": ["Every transition is moved up by 1.67 eV, which makes the least direct gap 2.03 eV, as in HSE06. That is also its band gap.", "The transition across r²SCAN's least direct gap, at the zone-boundary point k = (0, 0, 1), is forbidden or nearly so: its Kane energy 2|p|²/m is under 0.01 eV. No transition at that point up to 3.0 eV higher has a mean Kane energy of 1 eV.", "The polarisations' onsets lie close together: their spread, from where one reaches 1 per μm to where all do, is 0.03 eV.", "Up to 9 eV, the mean ε₂, smoothed by 0.1 eV, has 5 peaks, of which the lowest in energy and the most prominent are 0.24 at 2.2 eV, 1.6 at 4.3 eV, 2.7 at 5.3 eV and 2.7 at 5.9 eV.", "Light of 589 nm lies above the direct gap, so the index there is the real part of a complex one, which we haven't tested and which can change fast with the wavelength. The mean index rises by 0.0182 from 656 to 486 nm, for an Abbe number of 44.0, which doesn't count, since the crystal absorbs at or near those wavelengths.", "Sunlight (AM1.5G) offers 14.0 mA/cm² above the band gap of 2.03 eV, of which a film 500 nm thick on a mirror, with no reflection at its front, absorbs 4.6. With only the radiative loss of a perfect absorber with that gap, a film's efficiency would be 7.2%. That is as uncertain as the absorption near the edge.", "The shift exceeds the gap that it corrects, so the strength of the absorption near the edge is uncertain. Where that absorption is strong, the index is uncertain too, even at long wavelengths. In a magnet one shift for all transitions is crude, and those within an ion's own shell, which colour many such crystals, are missing.", "The remaining notes are on the crystal's structure and ground state.", "The crystal's relaxation began in space group Fm-3m with 9 atoms in the primitive cell, and didn't keep that symmetry.", "The magnetic order is undecided, since the lowest states are too close to rank with confidence.", "Without a U, the gap in r²SCAN of a compound with moments on an open d shell can be several times too narrow."]}, "run_times": {"this_property": ["HSE06 single point with band energies (9 atoms, 75 k-points, bands at 6 k-points, spin-polarised): 24 s on 32 vCPUs (Intel Xeon).", "r²SCAN single point with independent-particle optics, 2 runs (9 atoms, 192 k-points, spin-polarised): 25 s (1 k-point for the optics, 12 empty bands) and 3.2 min (37 empty bands, k·p interpolation between the k-points) on 4 vCPUs (AMD EPYC).", "Together these used 27 vCPU-minutes."]}}